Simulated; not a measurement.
{"material": "amorphous SiO₂/largely crystalline HfO₂ with an oxide layer of 75% V and 25% Mg", "family": "dipole layers between amorphous silica and largely crystalline hafnia", "design": {"dopant": "Mg", "codopant": "V", "share": 75}, "added_cations_1e14_per_cm2": {"Mg": 1.81, "V": 5.44}, "method": "Learned potentials made this structure. NEP89 quenched the two films, and PET-MAD relaxed them, and then, with every mass set to 25 u, melted the middle of the stack at 5000 K, held it at 3200 K for 4.5 ps, cooled it to 1400 K in 9 ps and then to 100 K, and relaxed it. r²SCAN at 500 eV (PAW, Γ point, dipole correction) then relaxed it for up to 12 steps, towards 0.12 eV/Å. Atoms tagged 0 stayed where the potentials put them, and those tagged 2 moved as one body. The undoped stacks' and crystalline oxides' values were calculated beforehand in the DFT code, with the same PAW files. A threshold shift is the vacuum step of a blank, which is the same stack with a layer of HfO₂, less this stack's.", "check_against_measurements": "This method missed its check: for six elements, differences between mean shifts were 0.32 V off, where 0.25 was allowed and predicting no change gives 0.44. That supports a large change's direction, and not its size. The other quantities are unchecked. No measured shift was compared for V.", "limits": "There is no silicon channel, gate metal or fixed charge, and the layer was put at the interface by hand. The potentials have no explicit long-range electrostatics. PET-MAD's energies favour large dipoles more than r²SCAN's do, so it probably exaggerates differences between layers. The slab's free faces can set its gap. The melt's height is fixed by an assumed volume for each oxide, which the added thickness mostly repeats.", "note": "This is one small glass. Its step scatters from glass to glass by 0.6 to 1.2 V, depending on the layer, so only the mean of many is a prediction. A state's shares are as the DFT code divides it among the atoms, and another division would give other shares.", "zero_of_the_shifts": "The blank only adds HfO₂ to HfO₂, which should shift nothing, yet its vacuum step lies 0.26 ± 0.05 V from that of the stack with no layer, for an unknown cause. So the zero of these shifts is unsure by about that much, and those from the blank were mostly more negative than the measured ones. This layer's mean shift is negative from the blank and positive from the stack with no layer, so the calculation doesn't show which way it moves a threshold.", "threshold_shift_of_all_cells_V": {"mean": -0.154, "standard_error": 0.07, "cells": 122, "mean_from_the_stack_with_no_layer": 0.121}, "r2SCAN": {"vacuum_step_hafnia_less_silica_eV": -0.621, "slab_gap_eV": 1.659, "highest_filled_state_shares": {"O": 0.95, "Si": 0.0, "Hf": 0.05, "Mg": 0.0, "V": 0.0}, "lowest_empty_state_shares": {"O": 0.26, "Si": 0.0, "Hf": 0.02, "Mg": 0.01, "V": 0.7}, "threshold_shift_V": -0.669, "largest_force_left_eV_per_angstrom": 0.103, "dopants": {"Mg": {"effective_coordination_number": 4.3, "oxygen_bond_angstrom": 2.014, "share_of_its_oxygens_on_Si": 0.44, "share_of_its_oxygens_on_Hf": 0.33}, "V": {"effective_coordination_number": 3.73, "oxygen_bond_angstrom": 1.724, "share_of_its_oxygens_on_Si": 0.0, "share_of_its_oxygens_on_Hf": 0.79}}, "Si_O_Si_bridges": 47, "oxygens_on_one_Si": 3, "O_O_bonds": 0}, "structure_from_the_learned_potentials": {"cell_angstrom": [10.5, 10.5, 29.0], "elements": "O O O Si O Si Si Si Si O O O Si O O Si O O Si O Si O O Si O Si O Si O Si O O O O O Si O O Si O Si O O O O O O Si O O O O O O O Si O Si Si Si Si O Si O O O O O Si O O O O Hf O Hf Hf O O O O O O O O O Hf Hf O O O Hf O Hf O O O O Hf O Hf O O O Hf O Hf Hf O O O O Hf Hf Hf O Hf Hf O Hf O O O Hf Hf Hf O O O Hf O Hf O O O O O O O O Hf O O O Mg V O V O O O O V O O Mg O O O O O V O O V O O V O", "tags": "1010011110010111110000110000100011111101010100100001000111101011010101002212212212222111212111222221221121112122122111121111221212211121211112221111111111111111111111111", "positions_angstrom": [[2.583, 5.043, 10.137], [8.64, 5.703, 7.317], [1.987, 9.725, 8.944], [5.654, 4.928, 6.507], [6.681, 10.021, 8.617], [6.021, 0.988, 8.877], [0.05, 4.901, 12.68], [2.674, 6.203, 11.257], [1.442, 4.668, 9.033], [6.353, 4.644, 7.954], [8.553, 8.902, 7.199], [0.35, 3.339, 12.415], [1.719, 0.686, 8.298], [7.746, 1.189, 11.717], [7.185, 6.616, 11.642], [8.954, 0.215, 11.141], [4.786, 0.562, 9.825], [10.306, 1.111, 11.376], [2.967, 1.622, 5.729], [2.766, 3.223, 5.418], [8.082, 9.222, 8.696], [2.188, 3.916, 7.787], [7.835, 7.924, 9.611], [0.882, 2.325, 10.874], [8.873, 7.211, 5.17], [7.969, 4.474, 8.164], [9.904, 9.843, 5.158], [2.728, 4.519, 6.372], [9.408, 5.509, 11.781], [0.227, 0.651, 5.699], [0.451, 7.987, 6.539], [4.494, 1.259, 5.235], [7.139, 3.913, 11.8], [8.991, 10.312, 9.542], [8.246, 4.787, 9.689], [2.71, 8.322, 9.191], [1.503, 1.626, 9.531], [6.086, 9.074, 11.386], [8.563, 2.838, 5.776], [2.329, 2.111, 11.805], [8.208, 5.837, 5.746], [6.706, 2.222, 9.712], [2.876, 1.287, 7.323], [5.204, 2.207, 11.978], [8.455, 3.114, 7.39], [5.592, 3.574, 5.642], [1.482, 5.84, 12.536], [9.53, 8.482, 5.985], [0.432, 0.506, 7.314], [6.58, 5.996, 5.699], [1.726, 0.815, 5.037], [2.054, 7.501, 10.463], [4.114, 5.325, 6.633], [0.811, 6.047, 8.326], [7.326, 1.817, 5.361], [7.435, 8.192, 11.18], [4.186, 8.584, 9.795], [3.777, 1.502, 12.375], [4.73, 9.736, 10.785], [1.43, 6.865, 7.074], [6.702, 2.383, 11.342], [1.761, 5.754, 5.922], [7.938, 5.207, 11.202], [0.466, 3.726, 9.955], [8.563, 4.352, 5.09], [3.689, 4.373, 17.232], [5.712, 1.647, 7.474], [4.058, 6.217, 11.98], [5.797, 2.002, 5.903], [8.615, 9.192, 11.785], [2.737, 7.598, 7.704], [9.898, 2.016, 5.395], [8.306, 3.075, 22.15], [9.78, 10.074, 23.534], [8.659, 7.929, 15.32], [9.782, 3.074, 23.535], [1.943, 8.324, 22.431], [3.409, 6.449, 14.548], [0.576, 4.822, 23.902], [3.056, 6.574, 22.147], [9.781, 4.953, 20.012], [5.777, 6.576, 21.953], [8.635, 1.325, 23.963], [3.384, 4.824, 23.961], [8.304, 6.577, 22.151], [1.825, 4.969, 20.32], [0.368, 3.176, 19.841], [9.583, 6.321, 15.904], [0.575, 8.325, 23.905], [9.429, 3.119, 18.327], [5.776, 10.074, 21.954], [0.263, 9.953, 19.832], [0.295, 1.625, 15.192], [3.897, 3.198, 15.6], [0.53, 3.073, 21.946], [5.824, 1.324, 23.91], [3.058, 3.074, 22.146], [8.636, 8.326, 23.963], [4.53, 3.073, 23.537], [1.85, 1.033, 20.285], [7.193, 1.325, 22.438], [3.383, 1.325, 23.96], [1.994, 3.131, 18.671], [5.405, 1.988, 16.273], [7.195, 4.825, 22.437], [6.179, 7.204, 14.423], [0.443, 6.672, 19.773], [7.84, 8.499, 18.72], [0.527, 10.073, 21.948], [3.901, 6.504, 18.974], [0.528, 6.575, 21.948], [8.636, 4.827, 23.962], [8.318, 4.902, 18.605], [7.191, 8.326, 22.44], [1.945, 4.822, 22.431], [1.182, 0.122, 17.914], [6.976, 3.345, 15.947], [5.678, 0.015, 16.89], [4.688, 1.944, 19.376], [4.527, 10.074, 23.538], [1.568, 8.355, 20.204], [6.506, 8.477, 16.931], [9.566, 6.572, 17.908], [5.684, 6.357, 19.897], [1.944, 1.324, 22.431], [9.78, 6.575, 23.534], [9.52, 8.194, 19.961], [5.825, 4.823, 23.907], [8.224, 4.867, 16.401], [4.528, 6.573, 23.537], [5.779, 3.073, 21.953], [2.909, 1.294, 18.642], [5.493, 4.238, 14.863], [6.787, 3.355, 18.188], [3.382, 8.324, 23.959], [9.845, 1.346, 20.076], [0.575, 1.325, 23.902], [6.711, 8.182, 20.283], [10.25, 5.204, 14.235], [7.137, 1.855, 20.293], [8.327, 1.376, 18.716], [3.055, 10.074, 22.147], [8.304, 10.075, 22.15], [5.823, 8.324, 23.912], [1.522, 2.484, 13.739], [2.912, 5.1, 18.655], [6.239, 9.92, 14.92], [1.405, 0.544, 16.22], [8.11, 2.753, 14.355], [3.881, 10.396, 12.033], [2.655, 1.726, 16.482], [7.07, 4.795, 20.311], [6.933, 8.4, 15.25], [4.667, 4.414, 19.927], [3.982, 10.324, 17.733], [5.091, 5.873, 13.546], [8.042, 1.464, 16.531], [8.787, 0.091, 14.207], [2.175, 4.13, 14.777], [9.23, 10.053, 18.393], [1.586, 5.951, 18.106], [5.82, 3.09, 19.831], [1.083, 6.773, 15.667], [7.016, 6.5, 18.421], [8.987, 1.426, 15.017], [1.843, 9.828, 15.32], [3.486, 1.903, 13.939], [1.915, 5.854, 14.517], [6.814, 10.42, 18.485]]}, "structure_after_r2SCAN": {"cell_angstrom": [10.5, 10.5, 29.0], "elements": "O O O Si O Si Si Si Si O O O Si O O Si O O Si O Si O O Si O Si O Si O Si O O O O O Si O O Si O Si O O O O O O Si O O O O O O O Si O Si Si Si Si O Si O O O O O Si O O O O Hf O Hf Hf O O O O O O O O O Hf Hf O O O Hf O Hf O O O O Hf O Hf O O O Hf O Hf Hf O O O O Hf Hf Hf O Hf Hf O Hf O O O Hf Hf Hf O O O Hf O Hf O O O O O O O O Hf O O O Mg V O V O O O O V O O Mg O O O O O V O O V O O V O", "tags": "1010011110010111110000110000100011111101010100100001000111101011010101002212212212222111212111222221221121112122122111121111221212211121211112221111111111111111111111111", "positions_angstrom": [[2.7, 5.056, 10.049], [8.64, 5.703, 7.317], [2.017, 9.73, 8.954], [5.654, 4.928, 6.507], [6.681, 10.021, 8.617], [6.053, 0.998, 8.871], [0.263, 4.843, 12.646], [2.852, 6.18, 11.193], [1.482, 4.681, 9.035], [6.353, 4.644, 7.954], [8.553, 8.902, 7.199], [0.548, 3.268, 12.415], [1.719, 0.686, 8.298], [7.831, 1.138, 11.707], [7.342, 6.568, 11.64], [9.043, 0.174, 11.137], [4.841, 0.569, 9.844], [10.39, 1.072, 11.369], [2.967, 1.622, 5.729], [2.766, 3.223, 5.418], [8.082, 9.222, 8.696], [2.188, 3.916, 7.787], [7.874, 7.903, 9.585], [0.976, 2.304, 10.902], [8.873, 7.211, 5.17], [7.969, 4.474, 8.164], [9.904, 9.843, 5.158], [2.728, 4.519, 6.372], [9.556, 5.425, 11.808], [0.227, 0.651, 5.699], [0.451, 7.987, 6.539], [4.494, 1.259, 5.235], [7.278, 3.866, 11.794], [9.014, 10.294, 9.535], [8.332, 4.766, 9.677], [2.768, 8.334, 9.175], [1.529, 1.645, 9.515], [6.171, 9.008, 11.355], [8.563, 2.838, 5.776], [2.478, 2.04, 11.763], [8.208, 5.837, 5.746], [6.804, 2.203, 9.69], [2.876, 1.287, 7.323], [5.328, 2.178, 11.938], [8.455, 3.114, 7.39], [5.592, 3.574, 5.642], [1.702, 5.761, 12.471], [9.53, 8.482, 5.985], [0.432, 0.506, 7.314], [6.58, 5.996, 5.699], [1.726, 0.815, 5.037], [2.183, 7.499, 10.472], [4.114, 5.325, 6.633], [0.811, 6.047, 8.326], [7.326, 1.817, 5.361], [7.533, 8.147, 11.163], [4.268, 8.596, 9.717], [3.921, 1.436, 12.326], [4.828, 9.699, 10.752], [1.43, 6.865, 7.074], [6.82, 2.347, 11.32], [1.761, 5.754, 5.922], [8.088, 5.157, 11.205], [0.558, 3.747, 10.014], [8.563, 4.352, 5.09], [4.135, 4.306, 17.122], [5.712, 1.647, 7.474], [4.258, 6.153, 11.878], [5.797, 2.002, 5.903], [8.713, 9.14, 11.764], [2.737, 7.598, 7.704], [9.898, 2.016, 5.395], [8.819, 3.003, 22.039], [10.292, 10.002, 23.424], [8.994, 7.867, 15.197], [10.294, 3.002, 23.424], [2.455, 8.252, 22.32], [3.714, 6.388, 14.432], [1.088, 4.75, 23.791], [3.568, 6.502, 22.036], [10.27, 4.876, 19.899], [6.289, 6.504, 21.842], [9.147, 1.253, 23.852], [3.896, 4.752, 23.85], [8.817, 6.505, 22.04], [2.329, 4.912, 20.205], [0.844, 3.099, 19.738], [9.921, 6.278, 15.828], [1.088, 8.253, 23.794], [9.913, 3.039, 18.214], [6.288, 10.002, 21.843], [0.745, 9.876, 19.734], [0.669, 1.486, 15.145], [4.271, 3.131, 15.509], [1.042, 3.001, 21.836], [6.336, 1.252, 23.799], [3.57, 3.002, 22.035], [9.148, 8.254, 23.852], [5.042, 3.001, 23.426], [2.34, 0.947, 20.174], [7.705, 1.254, 22.328], [3.895, 1.253, 23.849], [2.481, 3.061, 18.593], [5.796, 1.922, 16.17], [7.707, 4.753, 22.326], [6.48, 7.131, 14.33], [0.922, 6.607, 19.671], [8.309, 8.425, 18.612], [1.039, 10.001, 21.837], [4.382, 6.427, 18.872], [1.04, 6.503, 21.837], [9.148, 4.755, 23.851], [8.789, 4.812, 18.506], [7.703, 8.254, 22.329], [2.457, 4.751, 22.32], [1.663, -0.001, 17.832], [7.354, 3.282, 15.846], [6.122, -0.047, 16.813], [5.18, 1.873, 19.264], [5.039, 10.002, 23.427], [2.051, 8.276, 20.087], [6.892, 8.392, 16.837], [10.023, 6.49, 17.806], [6.164, 6.291, 19.793], [2.456, 1.253, 22.32], [10.293, 6.503, 23.423], [9.999, 8.112, 19.841], [6.337, 4.752, 23.796], [8.617, 4.79, 16.31], [5.04, 6.501, 23.426], [6.291, 3.002, 21.842], [3.4, 1.226, 18.551], [5.86, 4.158, 14.745], [7.256, 3.27, 18.091], [3.895, 8.252, 23.848], [10.328, 1.274, 19.971], [1.087, 1.253, 23.791], [7.208, 8.108, 20.172], [10.555, 5.112, 14.213], [7.626, 1.77, 20.192], [8.804, 1.3, 18.622], [3.567, 10.003, 22.036], [8.816, 10.003, 22.04], [6.335, 8.252, 23.801], [1.779, 2.467, 13.743], [3.372, 5.039, 18.552], [6.591, 9.849, 14.826], [1.85, 0.443, 16.152], [8.509, 2.699, 14.267], [4.004, 10.324, 12.026], [3.066, 1.662, 16.427], [7.554, 4.72, 20.196], [7.264, 8.32, 15.151], [5.156, 4.339, 19.82], [4.432, 10.241, 17.625], [5.385, 5.821, 13.421], [8.435, 1.384, 16.432], [9.103, 0.026, 14.1], [2.504, 4.08, 14.748], [9.71, 9.979, 18.284], [2.055, 5.884, 17.976], [6.301, 3.021, 19.76], [1.412, 6.748, 15.564], [7.484, 6.428, 18.31], [9.359, 1.348, 14.925], [2.326, 9.75, 15.238], [3.692, 1.84, 13.889], [2.222, 5.791, 14.443], [7.29, 10.333, 18.382]]}, "run_times": ["melt and quench of 2 cells with the learned potential PET-MAD, 64 runs (169 atoms): 4,422 to 5,879 s each on 4 vCPUs (AMD EPYC).", "r²SCAN relaxation, 128 runs (169 atoms): 109 to 1,428 s each on 16 vCPUs (AMD EPYC, Intel Xeon).", "HSE06 single point, 4 runs (169 atoms): 686 to 1,022 s each on 16 vCPUs (AMD EPYC)."]}